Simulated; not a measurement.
{"formula": "La2CrN4", "space_group": "Pnma", "property": "refractive index and optical absorption", "method": {"name": "r²SCAN by independent particles, moved to HSE06's gap, without excitons, local fields, phonons or spin–orbit coupling", "program": "dft", "known_error": "In our tests on 54 crystals with direct gaps over 1.2 eV, it missed the refractive index measured below the gap by 3% on average, while Abbe numbers were about a quarter too high, and absorption near the edge was often only half the measured."}, "notes": ["r²SCAN misplaces the f levels of La, so the transitions from or to them are unreliable.", "The onsets share the error of HSE06's gap. In our tests on eight compounds of Cr, Fe, Co or Ni without moments, HSE06's gap was always wider than the measured one, by 0.5 to 2.3 eV, about as much as it lay above plain r²SCAN's.", "The remaining notes are on the crystal's structure and ground state.", "The gap in r²SCAN is typically 20 to 30% too narrow, by our tests."], "structure": {"cell": {"a": 7.3, "b": 5.552, "c": 10.063}, "sites": [["La", "4c", 0.0169, 0.25, 0.1901], ["La", "4c", 0.3452, 0.25, 0.9242], ["Cr", "4c", 0.2745, 0.25, 0.5742], ["N", "4c", 0.0087, 0.25, 0.912], ["N", "4c", 0.2093, 0.25, 0.4086], ["N", "8d", 0.1786, 0.5026, 0.6417]], "relaxed_in": "r²SCAN", "starting_structure": "a calculated one from the Alexandria database"}, "values": {"refractive_index_at_long_wavelengths": 2.83, "electronic_permittivity": 8.03, "refractive_index_at_589_nm": 3.1, "refractive_index_at_589_nm_by_polarisation": {"along a": 3.24, "along b": 3.06, "along c": 3.01}, "birefringence_at_long_wavelengths": 0.17, "birefringence_at_589_nm": 0.23, "abbe_number": null, "onset_of_direct_absorption_at_1_per_μm_eV": 2.61, "onset_above_band_gap_eV": 0.16, "onset_of_direct_absorption_at_10_per_μm_eV": 2.98, "direct_absorption_at_589_nm_per_μm": 0, "efficiency_of_an_ideal_solar_cell_0.5_μm_thick_by_direct_absorption_percent": 10.3}, "ground_state": {"method": "r²SCAN", "program": "dft", "energy_above_hull_meV_per_atom": 0, "magnetic_order": "none"}, "notes_on_the_results": {"notes": ["Every transition is moved up by 0.73 eV, which makes the least direct gap 2.52 eV, as in HSE06. The band gap in HSE06 is 2.45 eV, and without phonons nothing is absorbed between the two.", "The transition across r²SCAN's least direct gap, at Γ, is weak: its Kane energy 2|p|²/m is 0.18 eV, as a mean over polarisations (0.00 along a, 0.00 along b and 0.54 along c). The first transition at that point whose mean Kane energy is 1 eV or more lies 0.46 eV higher.", "Some polarisation reaches 1 per μm at 2.54 eV, and at 2.84 eV all of them do, a spread of 0.30 eV. By axis, it is first reached at 2.62 eV along a, 2.84 eV along b and 2.54 eV along c.", "Up to 10 eV, the mean ε₂, smoothed, has peaks of 9.3 at 3.6 eV, 10 at 4.9 eV and 8.9 at 6.6 eV.", "The mean index rises by 0.3346 from 656 to 486 nm, for an Abbe number of 6.3, which doesn't count, since the crystal absorbs at or near those wavelengths.", "Sunlight (AM1.5G) offers 6.8 mA/cm² above the band gap of 2.45 eV, of which a film 500 nm thick on a mirror, with no reflection at its front, absorbs 5.2 by direct transitions. With only the radiative loss of a perfect absorber with that gap, a film's efficiency would be 10.3%."]}, "run_times": {"this_property": ["HSE06 single point with band energies (28 atoms, 24 k-points, bands at 6 k-points): 62 s on 16 vCPUs (AMD EPYC).", "r²SCAN single point with independent-particle optics, 2 runs (28 atoms, 54 k-points): 59 s (1 k-point for the optics, 157 empty bands) and 30 min (202 empty bands) on 4 vCPUs (AMD EPYC).", "Together these used 2.3 vCPU-hours."]}}